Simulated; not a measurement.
{"formula": "SnSe2", "space_group": "Ibam", "property": "refractive index and optical absorption", "method": {"name": "r²SCAN+rVV10 by independent particles, moved to HSE06's gap, without excitons, local fields, phonons or spin–orbit coupling", "program": "dft", "known_error": "In our tests on 54 crystals with direct gaps over 1.2 eV, it missed the refractive index measured below the gap by 3% on average, while Abbe numbers were about a quarter too high, and absorption near the edge was often only half the measured."}, "notes": ["Local fields would lower the index and the absorption most for light polarised perpendicular to its chains.", "The onsets share the error of HSE06's gap. In our tests on 150 semiconductors to which it gave 1 to 4 eV, HSE06 missed the measured gap by 0.3 eV on average, and was up to about 1 eV too narrow in ionic ones.", "Coordinates of k are in the reciprocal axes of the conventional cell.", "The remaining notes are on the crystal's structure and ground state.", "The gap in r²SCAN+rVV10 is typically 20 to 30% too narrow, by our tests."], "caution": "Some of these results are doubtful; see the notes after them.", "structure": {"cell": {"a": 6.401, "b": 9.19, "c": 6.651}, "sites": [["Sn", "4a", 0, 0, 0.25], ["Se", "8j", 0.2286, 0.1383, 0]], "relaxed_in": "r²SCAN+rVV10", "starting_structure": "a guess, made by putting other elements into a known structure and scaling its cell"}, "values": {"refractive_index_at_long_wavelengths": 2.48, "electronic_permittivity": 6.16, "refractive_index_at_589_nm": 2.71, "refractive_index_at_589_nm_by_polarisation": {"along a": 2.66, "along b": 2.58, "along c": 2.87}, "birefringence_at_long_wavelengths": 0.296, "birefringence_at_589_nm": 0.292, "abbe_number": null, "onset_of_direct_absorption_at_1_per_μm_eV": 2.64, "onset_above_band_gap_eV": 0.5, "onset_of_direct_absorption_at_10_per_μm_eV": 2.91, "direct_absorption_at_589_nm_per_μm": 0, "efficiency_of_an_ideal_solar_cell_0.5_μm_thick_by_direct_absorption_percent": 8.1}, "measured": ["Measured on SnSe2 (P-3m1): electronic permittivity 9.4 (along c).", "Measured on SnSe2 (P-3m1): electronic permittivity 10.7 (in the basal plane).", "Measured on SnSe2 (P-3m1): refractive index 2.88 (along c).", "Measured on SnSe2 (P-3m1): refractive index 3.26 (in the basal plane).", "Measured on SnSe2 (P-3m1): refractive index 2.88 (at 589 nm, least principal value).", "Measured on SnSe2 (CdI2 type, P-3m1): size of the birefringence 0.38 (single crystal, at 1000 nm)."], "ground_state": {"method": "r²SCAN+rVV10", "program": "dft", "energy_above_hull_meV_per_atom": 113, "magnetic_order": "none"}, "notes_on_the_results": {"notes": ["Every transition is moved up by 0.65 eV, which makes the least direct gap 2.44 eV, as in HSE06. The band gap in HSE06 is 2.14 eV, and without phonons nothing is absorbed between the two.", "The transition across r²SCAN+rVV10's least direct gap, at the zone-boundary point k = (0, 1, 0), is forbidden or nearly so: its Kane energy 2|p|²/m is under 0.01 eV. The first transition at that point whose mean Kane energy is 1 eV or more lies 1.81 eV higher.", "Some polarisation reaches 1 per μm at 2.58 eV, and at 2.73 eV all of them do, a spread of 0.15 eV. By axis, it is first reached at 2.65 eV along a, 2.58 eV along b and 2.73 eV along c.", "Up to 9 eV, the mean ε₂, smoothed by 0.1 eV, has peaks of 5.3 at 3.7 eV, 11 at 5.2 eV and 5.1 at 8.6 eV.", "The mean index rises by 0.2835 from 656 to 486 nm, for an Abbe number of 6.0, which doesn't count, since the crystal absorbs at or near those wavelengths.", "Sunlight (AM1.5G) offers 11.8 mA/cm² above the band gap of 2.14 eV, of which a film 500 nm thick on a mirror, with no reflection at its front, absorbs 4.8 by direct transitions. With only the radiative loss of a perfect absorber with that gap, a film's efficiency would be 8.1%.", "Spin–orbit coupling, which is left out, narrows the least direct gap by 0.13 eV, and may move the onsets by as much.", "The remaining notes are on the crystal's structure and ground state.", "The crystal lies 113 meV per atom above another structure of this formula, a measured one (COD 1548807) in space group P-3m1."]}, "run_times": {"this_property": ["HSE06 single point with band energies (6 atoms, 48 k-points, bands at 4 k-points): 17 s on 16 vCPUs (AMD EPYC).", "r²SCAN+rVV10 single point with independent-particle optics, 2 runs (6 atoms, 108 k-points): 18 s (1 k-point for the optics, 13 empty bands) and 2.5 min (35 empty bands, k·p interpolation between the k-points) on 4 vCPUs (AMD EPYC).", "Together these used 16 vCPU-minutes."]}}